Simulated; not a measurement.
{"material": "amorphous SiO₂/largely crystalline HfO₂ with an oxide layer of 50% Pm and 50% Sm, at 10.9×10¹⁴ cations/cm²", "family": "thinner and thicker dipole layers between amorphous silica and largely crystalline hafnia", "design": {"dopant": "Pm", "codopant": "Sm", "share": 50, "cations": 12}, "added_cations_1e14_per_cm2": {"Pm": 5.44, "Sm": 5.44}, "method": "Learned potentials made this structure. NEP89 quenched the two films, and PET-MAD relaxed them, and then, with every mass set to 25 u, melted the middle of the stack at 5000 K, held it at 3200 K for 4.5 ps, cooled it to 1400 K in 9 ps and then to 100 K, and relaxed it. r²SCAN in our DFT code at 500 eV (PAW, Γ point, dipole correction) then relaxed it for up to 12 steps, towards 0.12 eV/Å. Atoms tagged 0 stayed where the potentials put them, and those tagged 2 moved as one body. The undoped stacks' and crystalline oxides' values were calculated beforehand in our DFT code, with the same PAW files. A threshold shift is the vacuum step of a blank, which is the same stack with a layer of HfO₂, less this stack's. The learned potential is poor for open 4f shells, so it melted La in place of Pm, and only the DFT relaxation tells the two apart. There Pm is trivalent, with its 4f electrons held in the core, so their levels are left out of the gap. The learned potential is poor for open 4f shells, so it melted Y in place of Sm, and only the DFT relaxation tells the two apart. There Sm is trivalent, with its 4f electrons held in the core, so their levels are left out of the gap. The blank's layer has as many cations as this one. What HSE06 adds to the blank is taken from a blank with eight. No cell was tested for whether bonds still join the silica to the hafnia.", "check_against_measurements": "At this dose the method failed its check. With La, Al and Y, mean shifts from the blank were 0.37 V off, where predicting no shift gives 0.29, though the three came out in the measured order. From the stack with no layer, which wasn't the check's zero, they were 0.20 V off. The measured values were interpolated or scaled from other doses, and the other elements and quantities are unchecked at this one. No measured shift was compared for Pm. No measured shift was compared for Sm.", "limits": "There is no silicon channel, gate metal or fixed charge, and the layer was put at the interface by hand. The potentials have no explicit long-range electrostatics. PET-MAD's energies favour large dipoles more than r²SCAN's do, so it probably exaggerates differences between layers. The slab's free faces can set its gap. The melt's height is fixed by an assumed volume for each oxide, which the added thickness mostly repeats.", "note": "This is one small glass. Its step scatters from glass to glass by 0.6 to 1.2 V, depending on the layer, so only the mean of many is a prediction. A state's shares are as our DFT code divides it among the atoms, and another division would give other shares.", "caution": "Some of these results are doubtful; see the notes after them.", "zero_of_the_shifts": "The blank only adds HfO₂ to HfO₂, which should shift nothing, yet its vacuum step lies 0.41 ± 0.05 V from that of the stack with no layer, for an unknown cause. So the zero of these shifts is unsure by about that much, and those from the blank were mostly more negative than the measured ones.", "threshold_shift_of_all_cells_V": {"mean": -0.766, "standard_error": 0.071, "cells": 128, "mean_from_the_stack_with_no_layer": -0.356}, "r2SCAN": {"vacuum_step_hafnia_less_silica_eV": -2.028, "slab_gap_eV": 3.367, "highest_filled_state_shares": {"Si": 0.0, "O": 0.95, "Hf": 0.01, "Pm": 0.02, "Sm": 0.02}, "lowest_empty_state_shares": {"Si": 0.0, "O": 0.39, "Hf": 0.61, "Pm": 0.0, "Sm": 0.0}, "threshold_shift_V": 0.663, "largest_force_left_eV_per_angstrom": 0.531, "dopants": {"Pm": {"effective_coordination_number": 5.65, "oxygen_bond_angstrom": 2.379, "share_of_its_oxygens_on_Si": 0.36, "share_of_its_oxygens_on_Hf": 0.46}, "Sm": {"effective_coordination_number": 5.25, "oxygen_bond_angstrom": 2.322, "share_of_its_oxygens_on_Si": 0.4, "share_of_its_oxygens_on_Hf": 0.36}}, "Si_O_Si_bridges": 42, "oxygens_on_one_Si": 12, "O_O_bonds": 0}, "structure_from_the_learned_potentials": {"cell_angstrom": [10.5, 10.5, 31.0], "elements": "Si O O O O Si Si O O O Si O Si O O Si Si O Si Si O O O O O O O Si O O Si O O O O O O O Si O Si Si O O Si O Si O O O O Si O O O O Si O O O Si O O Si O O Si O O Si Si Si O O O O Hf O O Hf Hf O O O O O Hf O O O O O Hf O O O Hf O O O O O O Hf O O Hf Hf Hf O O O O O Hf O O Hf Hf Hf O O Hf O O Hf O O O O Hf Hf O O Hf O Hf O Hf Hf O Hf Hf O O O O O Pm Pm O O Sm Pm O O Sm O O O Pm O Sm O Pm O Sm O O Pm Sm Sm O O", "tags": "111110100100100011010101010011010011110010011010100100100001111001011011112111211211121112121122212211112122121221111112222221212122112222122222111111111111111111111111111111", "positions_angstrom": [[0.604, 2.324, 12.874], [7.884, 10.073, 12.582], [4.618, 0.29, 11.605], [3.993, 9.899, 13.987], [5.352, 4.931, 14.564], [1.683, 9.349, 6.006], [9.115, 6.941, 9.677], [3.358, 4.165, 8.602], [4.925, 0.256, 5.764], [8.481, 8.315, 10.353], [9.61, 0.079, 6.19], [5.833, 0.377, 8.23], [4.691, 1.818, 11.04], [0.012, 7.313, 8.882], [5.95, 8.423, 5.434], [5.747, 9.278, 8.5], [7.616, 2.499, 9.999], [4.561, 2.868, 12.258], [7.364, 8.308, 6.278], [0.535, 7.886, 15.94], [2.105, 6.207, 7.849], [0.623, 6.371, 12.729], [8.967, 1.576, 6.012], [8.749, 5.101, 13.423], [4.511, 8.769, 7.555], [5.479, 8.647, 9.951], [7.072, 8.589, 7.862], [4.584, 9.181, 5.961], [6.076, 1.981, 10.232], [2.156, 9.869, 12.196], [1.116, 0.447, 8.311], [7.049, 1.819, 13.522], [8.209, 4.13, 6.702], [3.106, 8.949, 5.283], [10.204, 9.672, 11.734], [0.761, 3.876, 12.516], [7.602, 3.999, 10.475], [9.639, 1.718, 13.407], [8.014, 2.541, 6.934], [8.266, 6.064, 8.603], [1.01, 10.441, 11.268], [0.682, 6.831, 7.478], [0.907, 7.991, 6.399], [2.995, 5.313, 12.852], [8.794, 8.921, 11.846], [1.533, 2.036, 8.296], [3.728, 9.73, 12.432], [8.243, 2.182, 8.506], [1.69, 5.212, 10.441], [2.145, 10.183, 7.318], [6.48, 2.259, 6.527], [8.218, 1.198, 12.625], [10.131, 0.107, 7.748], [10.202, 5.732, 6.822], [0.945, 1.531, 11.529], [7.892, 6.78, 6.109], [8.597, 5.654, 7.053], [3.987, 2.076, 7.336], [8.492, 9.428, 5.871], [9.354, 5.995, 10.961], [1.599, 5.232, 12.081], [3.814, 6.522, 9.797], [8.481, 1.607, 11.084], [5.31, 1.259, 6.968], [0.48, 10.253, 5.312], [3.487, 1.947, 9.96], [3.064, 2.584, 8.534], [1.302, 10.232, 9.723], [5.838, 6.459, 11.557], [2.675, 5.5, 9.169], [4.813, 7.379, 10.764], [9.501, 6.243, 12.564], [3.76, 3.836, 18.351], [5.668, 0.209, 19.989], [2.053, 9.271, 23.903], [1.373, 0.7, 17.346], [5.468, 8.596, 17.39], [3.853, 9.453, 18.188], [9.052, 9.271, 23.902], [3.864, 9.332, 20.268], [2.003, 6.994, 21.61], [3.804, 8.945, 25.716], [3.862, 7.927, 21.828], [9.337, 3.073, 20.373], [5.902, 0.332, 16.993], [2.049, 1.298, 23.702], [0.269, 4.494, 19.983], [2.087, 7.46, 15.722], [3.755, 5.413, 22.057], [5.552, 4.019, 23.902], [1.73, 3.184, 20.557], [9.053, 4.023, 23.905], [5.548, 6.716, 21.589], [7.286, 7.894, 21.767], [3.802, 1.252, 25.656], [0.301, 6.504, 25.666], [3.804, 10.384, 24.185], [8.878, 5.607, 19.954], [7.303, 6.503, 25.661], [2.054, 4.023, 23.9], [0.327, 0.704, 21.766], [7.365, 0.086, 22.031], [5.536, 8.08, 19.917], [5.602, 1.327, 21.635], [0.305, 3.693, 25.715], [9.121, 8.251, 19.99], [5.552, 7.799, 25.292], [0.302, 10.386, 24.186], [7.381, 4.188, 20.303], [7.301, 3.693, 25.717], [0.272, 5.42, 21.884], [0.302, 8.947, 25.715], [9.05, 1.299, 23.705], [3.839, 0.139, 22.061], [3.636, 4.302, 20.272], [4.659, 6.675, 17.212], [2.128, 5.705, 19.912], [8.931, 1.434, 21.501], [9.152, 6.942, 21.627], [9.052, 7.799, 25.292], [9.054, 6.55, 23.708], [3.804, 6.503, 25.664], [5.552, 2.547, 25.291], [5.55, 1.298, 23.705], [0.302, 1.253, 25.658], [2.231, 1.52, 21.558], [7.301, 8.944, 25.716], [2.548, 0.522, 19.901], [5.55, 6.546, 23.708], [9.003, 1.924, 16.452], [9.052, 2.548, 25.291], [2.052, 7.8, 25.296], [7.347, 8.806, 18.159], [7.298, 5.368, 22.071], [0.303, 5.138, 24.193], [5.553, 9.269, 23.9], [3.803, 5.137, 24.19], [7.303, 1.252, 25.662], [7.314, 9.227, 20.216], [7.303, 5.135, 24.19], [2.051, 6.55, 23.711], [2.053, 2.548, 25.288], [7.304, 10.386, 24.188], [3.802, 3.694, 25.716], [7.136, 2.626, 21.566], [5.672, 8.598, 15.459], [5.548, 5.212, 20.146], [4.108, 2.624, 21.307], [0.54, 9.794, 19.182], [8.821, 6.91, 17.872], [8.827, 7.688, 12.884], [3.028, 4.817, 15.867], [7.565, 1.335, 17.951], [9.268, 4.33, 15.608], [4.026, 8.172, 12.006], [10.04, 6.586, 15.761], [0.194, 0.809, 15.58], [4.521, 2.18, 15.641], [1.509, 2.095, 14.206], [0.31, 7.977, 22.003], [6.522, 4.494, 12.408], [0.281, 4.906, 18.034], [3.49, 3.493, 14.203], [10.492, 9.233, 15.28], [4.075, 7.007, 14.474], [0.442, 8.029, 17.619], [2.305, 5.963, 17.461], [7.616, 5.165, 16.77], [6.738, 3.175, 18.678], [3.582, 1.332, 17.66], [5.708, 0.416, 14.805], [5.376, 4.6, 16.793], [2.106, 8.379, 20.079], [8.63, 0.424, 19.755]]}, "structure_after_r2SCAN": {"cell_angstrom": [10.5, 10.5, 31.0], "elements": "Si O O O O Si Si O O O Si O Si O O Si Si O Si Si O O O O O O O Si O O Si O O O O O O O Si O Si Si O O Si O Si O O O O Si O O O O Si O O O Si O O Si O O Si O O Si Si Si O O O O Hf O O Hf Hf O O O O O Hf O O O O O Hf O O O Hf O O O O O O Hf O O Hf Hf Hf O O O O O Hf O O Hf Hf Hf O O Hf O O Hf O O O O Hf Hf O O Hf O Hf O Hf Hf O Hf Hf O O O O O Pm Pm O O Sm Pm O O Sm O O O Pm O Sm O Pm O Sm O O Pm Sm Sm O O", "tags": "111110100100100011010101010011010011110010011010100100100001111001011011112111211211121112121122212211112122121221111112222221212122112222122222111111111111111111111111111111", "positions_angstrom": [[0.74, 2.414, 12.664], [7.898, 10.29, 12.466], [4.539, 0.407, 11.896], [3.918, 9.776, 14.116], [5.617, 4.844, 14.289], [1.683, 9.349, 6.006], [9.088, 6.989, 9.648], [3.358, 4.165, 8.602], [4.925, 0.256, 5.764], [8.475, 8.396, 10.293], [9.61, 0.079, 6.19], [5.833, 0.377, 8.23], [4.8, 1.8, 11.024], [0.012, 7.313, 8.882], [5.95, 8.423, 5.434], [5.747, 9.278, 8.5], [7.557, 2.479, 9.942], [4.812, 3.039, 12.039], [7.364, 8.308, 6.278], [0.972, 7.618, 15.458], [2.105, 6.207, 7.849], [0.608, 6.514, 12.568], [8.967, 1.576, 6.012], [8.756, 5.19, 13.346], [4.511, 8.769, 7.555], [5.477, 8.655, 9.968], [7.072, 8.589, 7.862], [4.584, 9.181, 5.961], [6.253, 1.555, 10.355], [2.017, 10.053, 12.342], [1.116, 0.447, 8.311], [7.286, 2.142, 13.368], [8.209, 4.13, 6.702], [3.106, 8.949, 5.283], [10.153, 9.86, 11.601], [0.677, 3.998, 12.484], [7.165, 3.99, 10.183], [9.854, 1.741, 13.269], [8.014, 2.541, 6.934], [8.266, 6.064, 8.603], [1.021, 10.547, 11.196], [0.682, 6.831, 7.478], [0.907, 7.991, 6.399], [2.978, 5.345, 12.813], [8.781, 9.056, 11.765], [1.533, 2.036, 8.296], [3.574, 9.763, 12.563], [8.243, 2.182, 8.506], [1.663, 5.226, 10.41], [2.145, 10.183, 7.318], [6.48, 2.259, 6.527], [8.403, 1.409, 12.505], [10.131, 0.107, 7.748], [10.202, 5.732, 6.822], [1.026, 1.664, 11.282], [7.892, 6.78, 6.109], [8.597, 5.654, 7.053], [3.987, 2.076, 7.336], [8.492, 9.428, 5.871], [9.185, 6.035, 10.954], [1.588, 5.321, 12.046], [3.822, 6.518, 9.812], [8.693, 1.924, 11.012], [5.31, 1.259, 6.968], [0.48, 10.253, 5.312], [3.614, 1.906, 9.918], [3.064, 2.584, 8.534], [1.399, 10.193, 9.7], [5.674, 6.587, 11.796], [2.675, 5.5, 9.169], [4.738, 7.435, 10.794], [9.485, 6.371, 12.526], [4.662, 2.955, 18.14], [6.404, -0.207, 19.516], [2.806, 8.833, 23.439], [1.913, 0.29, 17.12], [6.197, 8.365, 16.784], [4.582, 9.07, 17.724], [9.805, 8.833, 23.438], [4.596, 8.874, 19.78], [2.761, 6.528, 21.134], [4.557, 8.507, 25.252], [4.568, 7.488, 21.351], [10.076, 2.659, 19.954], [6.453, 0.027, 16.466], [2.802, 0.861, 23.238], [0.988, 4.086, 19.546], [2.533, 7.268, 15.197], [4.525, 4.971, 21.623], [6.305, 3.582, 23.438], [2.431, 2.71, 20.125], [9.806, 3.585, 23.441], [6.281, 6.269, 21.118], [8.029, 7.464, 21.326], [4.555, 0.814, 25.192], [1.054, 6.066, 25.202], [4.557, 9.946, 23.721], [9.572, 5.209, 19.563], [8.056, 6.065, 25.197], [2.807, 3.585, 23.436], [1.055, 0.223, 21.327], [8.097, -0.353, 21.566], [6.291, 7.653, 19.504], [6.329, 0.888, 21.177], [1.058, 3.255, 25.251], [9.835, 7.842, 19.54], [6.305, 7.361, 24.828], [1.055, 9.948, 23.722], [8.115, 3.752, 19.857], [8.054, 3.255, 25.253], [1.013, 5.0, 21.433], [1.055, 8.509, 25.251], [9.803, 0.861, 23.241], [4.6, -0.338, 21.597], [4.359, 3.767, 19.875], [5.268, 6.537, 16.75], [2.9, 5.188, 19.502], [9.67, 1.003, 21.036], [9.887, 6.539, 21.174], [9.805, 7.361, 24.828], [9.807, 6.112, 23.244], [4.557, 6.065, 25.2], [6.305, 2.11, 24.827], [6.303, 0.86, 23.241], [1.055, 0.815, 25.194], [2.958, 1.059, 21.113], [8.054, 8.506, 25.252], [3.243, 0.013, 19.489], [6.303, 6.108, 23.244], [9.692, 1.786, 16.057], [9.806, 2.11, 24.827], [2.805, 7.362, 24.832], [8.049, 8.471, 17.658], [7.994, 4.933, 21.628], [1.056, 4.7, 23.729], [6.306, 8.832, 23.436], [4.556, 4.699, 23.726], [8.056, 0.814, 25.198], [8.038, 8.801, 19.768], [8.056, 4.697, 23.726], [2.804, 6.112, 23.247], [2.806, 2.11, 24.824], [8.057, 9.948, 23.724], [4.555, 3.256, 25.252], [7.866, 2.183, 21.116], [6.15, 8.415, 14.831], [6.25, 4.778, 19.659], [4.796, 2.176, 21.039], [1.231, 9.369, 18.851], [9.535, 6.512, 17.545], [8.835, 7.842, 12.825], [3.538, 4.558, 16.008], [8.262, 0.892, 17.47], [9.667, 4.095, 15.21], [3.837, 8.277, 11.924], [10.52, 6.28, 15.388], [0.867, 0.505, 15.229], [4.853, 1.93, 15.322], [1.783, 2.139, 13.862], [1.092, 7.565, 21.465], [6.7, 4.58, 12.28], [0.881, 4.806, 17.718], [3.715, 3.455, 14.099], [10.847, 8.933, 14.817], [4.533, 6.89, 14.1], [0.982, 7.813, 17.149], [2.889, 6.197, 17.275], [8.186, 4.93, 16.53], [7.518, 2.756, 18.276], [4.179, 0.875, 17.253], [5.992, 0.25, 14.262], [5.875, 4.307, 16.541], [2.881, 7.801, 19.439], [9.427, -0.025, 19.318]]}, "notes_on_the_results": {"known_limit": "Where our DFT code holds a lanthanide's 4f shell in the core, it uses pslibrary's PAW files with an added f projector. That projector was set by agreement with VASP, so a repeat in VASP isn't wholly independent. "}, "run_times": ["melt and quench of 2 cells with the learned potential PET-MAD, 64 runs (174 atoms): 3,325 to 5,804 s each on 4 vCPUs (AMD EPYC, Intel Xeon).", "r²SCAN relaxation in our DFT code, 128 runs (174 atoms): 193 to 1,130 s each on 16 vCPUs (AMD EPYC, Intel Xeon).", "HSE06 single point in our DFT code, 4 runs (174 atoms): 570 to 1,102 s each on 16 vCPUs (AMD EPYC, Intel Xeon)."]}